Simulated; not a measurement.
{"formula": "RbAmGeS4", "space_group": "P2_1", "property": "orbital make-up of the electronic states", "method": {"name": "r²SCAN+rVV10, with Löwdin's projections of the states", "program": "our DFT code", "known_error": "In our tests on 61 crystals, our DFT code and VASP agreed within 0.05 eV on a centre and 1 point on a share nine times in ten, but another choice of orbitals often changes a share by 10 to 60% of itself, and typically moves a centre by 0.1 eV, or by 0.3 for an early metal's d and 0.7 for a metal's p."}, "notes": ["Our DFT code projects the states on free atoms' orbitals, made orthogonal by Löwdin's method, and our own script averages over energy, so counts and shares are approximate.", "A shell's centre is the mean energy of the middle 80% of its filled states, over all its element's atoms, and its marks are the means around their 10% and 90% points. Its count includes its share of the bonds, so a formally empty shell has one too.", "Energies are from the valence-band top, and states are counted down to −12 eV, or −17 for Rb 4p, Am 6d, Ge 4s, Ge 4p and S 3p. A shell may have gaps between its marks, so its centre is a mean and needn't be a level. Weight in a distant band can pull a mark far out, and the centre too.", "In reality the 5f states of Am are much changed by spin–orbit coupling and by correlation, which are left out, so their figures are only a rough guide.", "The shares of the highest filled and the lowest empty state are means over any states that are degenerate with them. Those within 0.3 eV can differ, since a flatter band nearby can outweigh that state.", "The rest of the states lies in shells that aren't named, such as most elements' outer s, or in no orbital, as between the atoms. Most metals' empty p shells aren't projected on, so their neighbours' counts and shares take in part of that weight.", "The d shell of Am is wide enough to take in part of the neighbours' states, so its weight in the filled states can be too high.", "These states are calculated without spin–orbit coupling, which would split Rb 4p.", "The remaining notes are on the crystal's structure and ground state.", "Nearly all the compounds of Am from which the hull is built are copies of like elements' compounds, so a missing competing phase is likelier than usual.", "A partly filled 5f shell has several states in r²SCAN, and a calculation can end in one that is up to 0.1 eV per atom above the lowest, with another gap and another ranking of the magnetic orders. In our tests against measurement, r²SCAN bound trivalent americium too weakly, by about 0.8 eV for each Am atom, and tetravalent by 0.4. So it can make americium divalent where it really isn't.", "The ground state's moments on americium are the spins alone, without the orbital moments that spin–orbit coupling brings. In trivalent americium, the usual kind, the orbital moment cancels the spin, so americium may really have no moment.", "r²SCAN puts the filled 5f levels of americium too high and the empty ones too low, so the real gap may be much wider than r²SCAN's.", "The ground state's two gaps alone don't show whether spin–orbit coupling has inverted the bands.", "With spin–orbit coupling a gap in r²SCAN+rVV10 is usually too narrow, unless the bands are inverted, so it needn't be nearer the real one than the gap without.", "r²SCAN+rVV10 can choose the wrong magnetic order, or give one to a crystal that really has none."], "caution": "The crystal's structure or ground state is in some doubt; see the notes after the results.", "structure": {"cell": {"a": 6.572, "b": 6.738, "c": 8.867, "beta": 108.28}, "sites": [["Rb", "2a", 0.2368, 0, 0.4371], ["Am", "2a", 0.2645, 0.0313, 0.9452], ["Ge", "2a", 0.286, 0.4855, 0.1763], ["S", "2a", 0.0709, 0.4269, 0.9324], ["S", "2a", 0.091, 0.4841, 0.3359], ["S", "2a", 0.4682, 0.7487, 0.7818], ["S", "2a", 0.4816, 0.7579, 0.2001]], "relaxed_in": "r²SCAN+rVV10", "starting_structure": "a guess, made by putting other elements into another crystal's structure, with its cell estimated from like compounds, by learned potentials and a fit to DFT's volumes"}, "values": {"filled_shells": {"Rb 4p": {"electrons_per_atom": 6.0, "centre_eV": -10.48, "lower_mark_eV": -10.6, "upper_mark_eV": -10.4}, "Am 6d": {"electrons_per_atom": 1.9, "centre_eV": null, "lower_mark_eV": null, "upper_mark_eV": -1.4}, "Am 5f": {"electrons_per_atom": 6.3, "centre_eV": -0.8, "lower_mark_eV": -1.7, "upper_mark_eV": -0.2}, "Ge 4s": {"electrons_per_atom": 1.1, "centre_eV": -10.16, "lower_mark_eV": -14.2, "upper_mark_eV": -6.9}, "Ge 4p": {"electrons_per_atom": 2.2, "centre_eV": null, "lower_mark_eV": null, "upper_mark_eV": -3.2}, "S 3p": {"electrons_per_atom": 4.6, "centre_eV": -2.32, "lower_mark_eV": -4.8, "upper_mark_eV": -1.0}}, "shares_within_0.3_eV_of_the_valence_band_top_percent": {"Am 5f": 69, "S 3p": 28, "Am 6d": 1, "the rest": 2}, "shares_within_0.3_eV_of_the_conduction_band_bottom_percent": {"Am 5f": 75, "S 3p": 21, "Am 6d": 2, "the rest": 2}, "shares_of_the_highest_filled_state_percent": {"Am 5f": 58, "S 3p": 38, "Am 6d": 2, "the rest": 2}, "shares_of_the_lowest_empty_state_percent": {"Am 5f": 81, "S 3p": 14, "Am 6d": 3, "the rest": 1}, "other_spins_edge_below_the_valence_band_top_eV": 0.6, "other_spins_edge_above_the_conduction_band_bottom_eV": 2.1, "top_and_bottom_have_opposite_spins": false}, "ground_state": {"method": "r²SCAN+rVV10", "program": "our DFT code", "energy_above_hull_meV_per_atom": 0, "magnetic_order": "ferromagnetic", "kind_of_order_is_decided_in_this_method": false}, "notes_on_the_results": {"notes": ["Part of Am 6d lies far down, among the s bands, which pull its lower mark down to −12.8 eV, and can pull its centre too, which comes out at −4.94 eV, so neither is given as a value.", "Part of Ge 4p lies far down, among the s bands, which pull its lower mark down to −12.4 eV, and can pull its centre too, which comes out at −6.47 eV, so neither is given as a value.", "The highest energy at which Rb 4p holds most of the states is −10.37 eV, and the next band begins 2.80 eV above that.", "The remaining notes are on the crystal's structure and ground state.", "The magnetic order is undecided, since the lowest states are too close to rank with confidence."]}, "run_times": {"this_property": ["Our DFT code, r²SCAN+rVV10 single point with density of states (14 atoms, 100 k-points, 567-point k-mesh for the density of states, spin-polarised): 4.0 min on 16 vCPUs (Intel Xeon)."]}}